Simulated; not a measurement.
{"formula": "Ag3Cu3P2S8", "space_group": "P1", "property": "lattice thermal conductivity", "of": {"temperature_K": 600}, "method": {"name": "the phonons' Boltzmann equation with three-phonon, four-phonon and isotope scattering, and wave-like tunnelling between branches, on forces from r²SCAN", "program": "The DFT code, phono3py 4.13 and FourPhonon 1.3, with our own scripts for the force constants", "known_error": "In our tests near 300 K, some in PBEsol, crystals that were too anharmonic for this method or had imaginary modes came out at 0.3 to 4 times the measured value."}, "notes": ["Ag and Cu are ordered here on sites with like surroundings, over which a real sample may mix them at random. The conductivity is the ordered model's. Scattering by disorder is left out, so the disordered alloy's may be several times lower, above all where it mixes unlike masses.", "An element's sites are numbered in the order in which the structure lists them.", "Wavevectors q are in the reciprocal axes of the conventional cell.", "The remaining notes are on the crystal's structure and ground state.", "r²SCAN puts Cu's and Ag's filled d levels too high, so such a compound's gap is typically 0.6 to 1.1 eV too narrow, and can close."], "caution": "Some of these results are doubtful; see the notes after them.", "structure": {"cell": {"a": 6.261, "b": 6.365, "c": 7.705, "alpha": 89.59, "beta": 89.63, "gamma": 89.48}, "sites": [["Ag", "1a", 0, 0, 0], ["Ag", "1a", 0.0079, 0.474, 0.7398], ["Ag", "1a", 0.4834, 0.2983, 0.4914], ["Cu", "1a", 0.0023, 0.4863, 0.2464], ["Cu", "1a", 0.4877, 0.8577, 0.7512], ["Cu", "1a", 0.494, 0.8416, 0.2468], ["P", "1a", 0.4944, 0.3482, 0.0019], ["P", "1a", 0.9805, 0.974, 0.4919], ["S", "1a", 0.313, 0.9351, 0.4967], ["S", "1a", 0.3624, 0.5026, 0.2161], ["S", "1a", 0.4001, 0.0326, 1.0012], ["S", "1a", 0.4005, 0.5022, 0.7772], ["S", "1a", 0.821, 0.363, 0.0141], ["S", "1a", 0.8521, 0.8471, 0.7159], ["S", "1a", 0.859, 0.8161, 0.278], ["S", "1a", 0.8894, 0.2846, 0.4752]], "relaxed_in": "r²SCAN", "starting_structure": "a calculated one from the Materials Project"}, "values": {"conductivity_W_per_m_K": null}, "ground_state": {"method": "r²SCAN", "program": "dft", "energy_above_hull_meV_per_atom": 6, "magnetic_order": "none"}, "notes_on_the_results": {"notes": ["The conductivity isn't settled, since in displacements as large as thermal motion's at 600 K the cubic forces are 31.4% of the harmonic ones, and we trust force constants of the lattice at rest only up to 30%. The fitted force constants give no imaginary phonon.", "Its phonons' widths are on average 14.6% of their frequencies, where we trust this perturbation theory only up to 8%. The solution itself came to 0.44 W/(m K), as a mean over directions. That and the figures below may be far off, and count as no values. In our tests, crystals that were too anharmonic mostly came out at 0.4 to 0.9 times their measured conductivities, but CuI at 4 times. The force constants were fitted to the forces in 296 randomly displaced supercells, with Born charges found by perturbation theory with r²SCAN.", "By direction, the solution came to 0.44 W/(m K) along a, 0.41 along b and 0.47 along c.", "The heat capacity is 2.09 MJ/(m³ K). In displacements as large as classical thermal motion's, the cubic forces are 31% of the harmonic ones. The strongest bonds set that figure, which says little of a loosely held atom. Over all the modes, most of which carry little heat, the phonons' widths are on average 14.6% of their frequencies. Four-phonon collisions make 34% of the scattering of those that carry the heat.", "Half of the heat is carried by phonons below 24 cm⁻¹, and nine tenths below 86, in a spectrum that reaches 529 and whose widest gap runs from 384 to 462. Half is carried by free paths of over 14 nm, in modes that hold 0.15% of the heat capacity. Half is carried by phonons that are faster than 1.9 km/s, and half by those that live longer than 5.4 ps. These medians follow whichever modes still carry the heat, so more scattering can raise them.", "By frequency, in steps of 25 cm⁻¹ from zero, the shares of the heat are 53, 31, 5, 3, 2, 0, 1, 1 and 0%, with 5% above 225. By branch, counted from the lowest at each wavevector, the first 6 carry 26, 42, 11, 2, 3 and 1%, and the other 42 together 16%.", "These are the 8 modes with the largest shares of the heat on this mesh of 567 wavevectors, each with its number of equivalent wavevectors, its frequency, speed and lifetime, and their joint share: branch 2 at q = (0, 0, 1/7), ×2, 14 cm⁻¹, 2.2 km/s, 24 ps, 6.2%; branch 2 at q = (0, 1/9, 0), ×2, 13 cm⁻¹, 2.1 km/s, 24 ps, 5.0%; branch 1 at q = (1/9, 0, 0), ×2, 11 cm⁻¹, 2.0 km/s, 23 ps, 4.3%; branch 2 at q = (1/9, 0, 0), ×2, 13 cm⁻¹, 2.0 km/s, 21 ps, 4.3%; branch 3 at q = (0, 0, 1/7), ×2, 28 cm⁻¹, 4.1 km/s, 4.7 ps, 4.2%; branch 3 at q = (0, 1/9, 0), ×2, 26 cm⁻¹, 3.9 km/s, 4.6 ps, 3.3%; branch 2 at q = (1/9, 0, −1/7), ×2, 21 cm⁻¹, 2.3 km/s, 14 ps, 3.0%; branch 2 at q = (0, 1/9, −1/7), ×2, 19 cm⁻¹, 2.0 km/s, 13 ps, 2.3%. The modes nearest Γ also stand for the longer waves that the mesh misses, so their shares, and those of the lowest frequencies, depend on the mesh. The four-phonon rates are sampled at random, so the lifetime and share of a mode that is scattered mostly that way can be far off.", "It would be 27% higher without four-phonon scattering, the same with one isotope of each element, and the same by relaxation times, which treat every collision as resisting the flow. Tunnelling between modes gives 59% of it, or 0.26 W/(m K), which is left out of the shares of the heat above. Our own correction for the longest sound waves, which phono3py's mesh samples poorly, gives 9% of the conductivity. In grains of 100 nm, whose walls scatter every phonon, it is 0.41 W/(m K), or 93% as much. That includes 0.26 W/(m K) of tunnelling, which was calculated again with the walls' scattering added to the modes' widths. Of the heat in those grains, tunnelling aside, half is carried below 26 cm⁻¹ and nine tenths below 110, and the lowest three branches carry 74%. With tunnelling, the conductivity within such a grain is 0.41 W/(m K) along a, 0.38 along b and 0.43 along c. Tunnelling isn't calculated again for the mean values without four-phonon scattering and with one isotope of each element, but is held at 0.26 W/(m K).", "By the fitted force constants, the lowest optical mode at Γ is 34 cm⁻¹, moving the atoms mostly along c, with 78% of its kinetic energy on Ag (32% on Ag1 and 32% on Ag2) and 13% on S; and the lowest mode of the waves that double the cell, at q = (0, 0, 1/2), is 29 cm⁻¹, with 64% of its kinetic energy on Ag (25% on Ag1 and 21% on Ag2), 19% on S and 14% on Cu. Under 40 cm⁻¹ the fit can be off by tens of cm⁻¹, and can hide a weak instability. A mode can be low because its atoms are heavy, so these shares needn't show which atom is held most loosely.", "At 600 K its phonons are strongly damped. Heat then also shifts their frequencies, which is left out, and can change the value by a third or more.", "A separate calculation of its harmonic spectrum, by frozen waves, found no imaginary mode at its own wavevectors."]}, "run_times": {"this_property": ["Drawing of randomly displaced supercells: 5 s on 4 vCPUs (AMD EPYC).", "r²SCAN single point, 15 runs: from 3 s (80 atoms, 2×2×2 k-mesh) to 4 s (80 atoms, 12 k-points) on one H100 GPU, summing to 47 s.", "r²SCAN single point, 91 runs: from 7 s (64 atoms, 4 k-points) to 25 s (80 atoms, 2×2×2 k-mesh) on 16 vCPUs, summing to 20 min.", "r²SCAN single point, 194 runs: from 17 s (64 atoms, 4 k-points) to 3.2 min (48 atoms, 12 k-points) on 4 vCPUs, summing to 2.6 h.", "r²SCAN DFPT permittivity and Born charges with their ground state (16 atoms, 54 k-points, further k-points of its own for the field's response): 1.7 min on 16 vCPUs (AMD EPYC).", "phono3py and FourPhonon, phonon Boltzmann transport with three-phonon scattering and randomly sampled four-phonon processes, after a fit of force constants to given forces (16 atoms, 567 three-phonon q-points): 19 min on 32 vCPUs (AMD EPYC).", "Together these used 26 vCPU-hours and 47 s of an H100."]}}